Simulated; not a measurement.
{"formula": "TiAu2", "space_group": "I4/mmm", "property": "relaxed structure and ground state", "method": {"name": "optB88-vdW", "program": "VASP 6.6.1", "in_general": "The crystal is relaxed with density functional theory in VASP, a plane-wave PAW code, using optB88-vdW, a nonlocal van der Waals functional, with spin. DFT starts from a learned potential's guess (PET-MAD or PET-OMat) where that lies near the starting structure, and from the starting structure too where the guess goes far. A few collinear magnetic orders are tried wherever a moment survives, and the relaxation keeps the starting symmetry unless such an order lowers it. All this is at 0 K, for perfectly ordered crystals, without zero-point energy, spin–orbit coupling or a Hubbard U. VASP gives the energies, forces and stresses, and our own optimiser moves the atoms and the cell, with the stress corrected for the finite cutoff."}, "values": {"volume_Å3_per_atom": 17.18, "density_g_per_cm3": 14.23, "formation_energy_eV_per_atom": -0.469, "band_gap_eV": 0.0, "magnetic_order": "antiferromagnetic", "net_spin_moment_μB_per_formula_unit": 0.0, "largest_atomic_spin_moment_μB": 0.48}, "structure": {"cell": {"a": 3.462, "c": 8.602}, "sites": [["Ti", "2a", 0, 0, 0], ["Au", "4e", 0, 0, 0.336]], "relaxed_in": "optB88-vdW", "starting_structure": "a calculated one from the Materials Project", "before_relaxation": {"space_group": "I4/mmm", "cell": {"a": 3.437, "c": 8.579}, "sites": [["Ti", "2a", 0, 0, 0], ["Au", "4e", 0, 0, 0.3356]]}}, "notes_on_the_results": {"notes": ["Relaxed TiAu₂: space group I4/mmm, 3 atoms in the primitive cell, 17.18 Å³ per atom, 14.23 g/cm³", "Neighbours: Ti has 10 Au (8 at 2.83 and 2 at 2.89 Å) and 4 Ti at 3.46 Å. Au has 5 Au (1 at 2.82 and 4 at 2.86 Å) and 5 Ti (4 at 2.83 and 1 at 2.89 Å).", "Formation energy: −0.469 eV per atom, from hcp Ti (space group P6_3/mmc) and fcc Au (space group Fm-3m).", "Magnetism: antiferromagnetic, with no net moment. Spins are parallel out to 4.90 Å, and opposed in all of the Ti–Ti pairs at 4.95 Å and in none at 6.92 Å. The spins form alternating (001) layers, 4.3 Å apart. The moments within atomic spheres, whose radii are about 0.4 of each atom's shortest bond and so grow with it, are Ti ±0.48 μB. DFT often gives a metal weak moments that the real one lacks, so these may not be real.", "This is the lowest state found from five collinear starts. On the structure relaxed from parallel spins, rougher runs with fewer k-points give the states these energies in meV per Ti, by the share of Ti–Ti pairs that are opposed: this order (none at 3.46 Å, none at 4.90 Å and all at 4.94 Å), −10.6; parallel (0.3 μB on Ti), 0; half at 3.46 Å, all at 4.90 Å and half at 4.94 Å (0.3 μB on Ti), +6.4; no moments, +12.5. With each relaxed and with the full k-points, this state lies 9.5 meV per Ti below parallel spins.", "Band gap (optB88-vdW): none, so it is a metal. The density of states at the Fermi level, averaged over about 0.1 eV, is 0.52 per eV per atom."]}, "run_times": {"this_calculation": ["VASP, optB88-vdW single point, 8 runs: from 25 s (3 atoms, 128 k-points, spin-polarised, light settings) to 2.4 min (6 atoms, 1,024 k-points, spin-polarised) on 16 vCPUs, summing to 11 min.", "The learned potential PET-OMat, finite-difference Hessian to precondition DFT's relaxation, 4 runs: from 10 s (6 atoms) to 11 s (3 atoms) on 4 vCPUs (AMD EPYC), summing to 43 s.", "VASP, optB88-vdW relaxation, 4 runs (spin-polarised, 3 steps): from 2.1 min (3 atoms, 400 k-points) to 7.2 min (6 atoms, 1,024 k-points) on 16 vCPUs, summing to 19 min.", "VASP, optB88-vdW single point with band energies (6 atoms, 1,024 k-points, bands at 121 k-points, spin-polarised): 4.4 min on 16 vCPUs (Intel Xeon).", "Together these used 9.1 vCPU-hours."]}}